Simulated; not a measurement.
{"formula": "Cs2SrVI6", "space_group": "Fm-3m", "property": "refractive index and optical absorption", "method": {"name": "r²SCAN+U+rVV10 by independent particles, moved to HSE06's gap, without excitons, local fields, phonons or spin–orbit coupling", "program": "dft", "known_error": "We have no test on magnets, and in our tests on 54 other crystals with direct gaps over 1.2 eV, it missed the refractive index measured below the gap by 3% on average."}, "notes": ["In a magnet one shift for all transitions is crude, and those within an ion's own shell, which colour many such crystals, are missing. If p, d or f levels of I form a band edge, spin–orbit coupling mixes them, which can brighten a weak or forbidden transition, though not one that parity forbids.", "The onsets share the error of HSE06's gap. In our tests on 44 magnetic insulators of 3d metals, HSE06 missed the measured gap, mostly an edge of absorption, by 0.7 eV on average, and was usually too wide.", "The remaining notes are on the crystal's structure and ground state.", "In our tests on five chlorides and bromides, the gap in r²SCAN with a U was up to 1.5 eV too narrow.", "r²SCAN+U+rVV10 can choose the wrong magnetic order, or give one to a crystal that really has none."], "caution": "Some of these results are doubtful; see the notes after them.", "values": {"refractive_index_at_long_wavelengths": 1.88, "electronic_permittivity": 3.54, "refractive_index_at_589_nm": 1.93, "abbe_number": 25, "onset_of_direct_absorption_at_1_per_μm_eV": 4.58, "onset_above_band_gap_eV": 0.92, "onset_of_direct_absorption_at_10_per_μm_eV": 4.79, "direct_absorption_at_589_nm_per_μm": 0, "efficiency_of_an_ideal_solar_cell_0.5_μm_thick_by_direct_absorption_percent": 0.0}, "structure": {"cell": {"a": 12.048}, "sites": [["Cs", "8c", 0.25, 0.25, 0.25], ["Sr", "4a", 0, 0, 0], ["V", "4b", 0.5, 0.5, 0.5], ["I", "24e", 0.2635, 0, 0]], "relaxed_in": "r²SCAN+U+rVV10 (U = 1 eV on V)", "starting_structure": "a calculated one from the Alexandria database"}, "ground_state": {"method": "r²SCAN+U+rVV10", "program": "dft", "energy_above_hull_meV_per_atom": 53, "magnetic_order": "antiferromagnetic"}, "notes_on_the_results": {"notes": ["Every transition is moved up by 0.91 eV, which makes the least direct gap 3.67 eV, as in HSE06. That is also its band gap.", "The transition across r²SCAN+U+rVV10's least direct gap is forbidden or nearly so: its Kane energy 2|p|²/m is under 0.01 eV. The first transition at that point whose mean Kane energy is 1 eV or more lies 1.13 eV higher.", "Direct absorption that is under 1 per μm, but can still matter in a thick piece, begins at the least direct gap of 3.67 eV.", "The polarisations' onsets lie close together: their spread, from where one reaches 1 per μm to where all do, is 0.07 eV.", "Up to 11 eV, the mean ε₂, smoothed by 0.1 eV, has peaks of 1.3 at 4.9 eV, 6.5 at 6.5 eV, 5.2 at 7.6 eV and 5.3 at 8.4 eV.", "The order of its spins splits polarisations that the given structure makes alike, so the spread of the onsets is unsure, and the birefringence may owe something to that order.", "The remaining notes are on the crystal's structure and ground state.", "The spins lie 8.5 Å or more apart and hardly couple, so they would be paramagnetic at all but the lowest temperatures."]}, "run_times": {"this_property": ["HSE06 single point with band energies (20 atoms, 8 k-points, bands at 3 k-points, spin-polarised): 67 s on 32 vCPUs (Intel Xeon).", "r²SCAN+U+rVV10 single point with independent-particle optics (20 atoms, 54 k-points, 307 bands, k·p interpolation between the k-points, spin-polarised): 4.7 min on 16 vCPUs (Intel Xeon).", "r²SCAN+U+rVV10 single point with independent-particle optics (20 atoms, 54 k-points, 1 k-point for the optics, 75 empty bands, spin-polarised): 79 s on 16 vCPUs (Intel Xeon).", "Together these used 2.2 vCPU-hours."]}}